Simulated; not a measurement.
{"material": "amorphous Hf₈₃La₁₀Sc₇ oxide", "family": "amorphous high-κ oxides", "design": {"base": "Hf", "second": "Sc", "second_percent": 7, "third": "La", "third_percent": 10, "fourth": null, "fourth_percent": 0, "nitrogen": 0}, "nominal_atomic_percent": {"Hf": 28.47, "La": 3.43, "O": 65.69, "Sc": 2.4}, "method": "One cell of this glass, which learned potentials quenched from the melt and DFT then relaxed. One cell's values scatter about the glass's. Springs kept the hot anions from pairing. So fast a quench leaves more disorder than a real glass has, and the composition may really crystallise or unmix. VASP then calculated the cells in r²SCAN+rVV10 at one k-point, without spin. A cell counts as relaxed if no force is over 0.15 eV/Å. A learned potential proposes how the ions follow a strain or a field, and directions in which it slides are pinned. That can leave one cell's modulus a fifth too high. The moduli are Voigt's averages, an upper bound. Neighbours are counted within 1.32 times the cation's usual distance to its three nearest anions, and their means are over the cations. The mean bond length averages each kind of bond's median. The formation energy is from the elements' crystals and molecules, whose runs had their own cutoff and k-meshes, with no correction. The electrons' responses are plain r²SCAN's. The spectrum is of independent electrons on a finer mesh, with the empty bands raised by HSE06's shift. Tauc's line is fitted where α is 30,000 to 200,000 per cm, and no gap is given where it ends well below the cells' lowest transitions. The index is at 633 nm, from ε∞ in a finite field, with that spectrum's dispersion.", "check_against_measurements": {"summary": "Against measurements on dense films and bulk glasses of oxides and oxynitrides, this method's mean error, and its root-mean-square error in a change, were: density 1% low and 5% (45 cases); Young's modulus 18% low and 21% (29 cases); index 1% high and 3% (34 cases); dielectric constant κ 3% low and 37% (76 cases); Tauc gap 13% low and 23% (31 cases, and 1 with no value). Over amorphous materials of all sorts, they were 1% high and 2% for 50 bond lengths, and 1% high and 13% for 53 coordination numbers. No formation energy or thermal conductivity was compared.", "properties": {"density": {"bar": "met", "least_change_taken_as_resolved": "12%"}, "Young's modulus": {"bar": "missed, with an error in a change of 21% (23% among films), against a bar of 11% and 64% for predicting no change", "least_change_taken_as_resolved": "26%"}, "refractive index": {"bar": "missed, with an error in a change of 4.1% among films, against a bar of 3.5% and 19% for predicting no change", "least_change_taken_as_resolved": "7%"}, "dielectric constant κ": {"bar": "missed, with an error in a change of 37% (45% among films), against a bar of 15% and 90% for predicting no change", "least_change_taken_as_resolved": "57%"}, "Tauc gap": {"bar": "missed, with an error in a change of 23%, against a bar of 9% and 39% for predicting no change", "least_change_taken_as_resolved": "26%"}, "mean bond length": {"bar": "missed, with an error in a change of 2.7% among films, against a bar of 2% and 22% for predicting no change", "least_change_taken_as_resolved": "4%"}, "mean coordination number": {"bar": "missed, with an error in a change of 13% (15% among films), against a bar of 10% and 69% for predicting no change", "least_change_taken_as_resolved": "17%"}}}, "atoms_in_the_cell": {"Hf": 29, "La": 3, "O": 67, "Sc": 3}, "density_g_per_cm3": 8.939, "youngs_modulus_gpa": 160.579, "mean_coordination": 6.571, "mean_bond_length_angstrom": 2.151, "formation_energy_ev_per_atom": -3.773, "static_dielectric_constant": 17.759, "refractive_index": 2.104, "tauc_gap_ev": 5.32, "bulk_modulus_gpa": 151.984, "shear_modulus_gpa": 60.646, "electronic_dielectric_constant": 4.3, "hse06_gap_between_levels_at_gamma_ev": 5.34, "failures": [], "structure_from_the_learned_potential": {"cubic_cell_side_angstrom": 10.853, "positions_angstrom": {"Hf": [[6.059, 0.707, 4.766], [7.975, 6.189, 5.919], [9.36, 10.634, 6.232], [4.81, 4.999, 10.678], [8.824, 8.779, 3.451], [0.11, 9.797, 1.068], [10.842, 2.77, 8.333], [2.619, 4.826, 8.166], [9.135, 8.754, 9.03], [9.439, 3.442, 0.648], [5.894, 1.845, 10.624], [5.601, 7.282, 8.607], [8.273, 2.791, 5.649], [2.959, 8.511, 10.813], [8.672, 1.115, 2.774], [3.651, 9.41, 7.175], [0.902, 2.053, 2.842], [1.041, 10.645, 8.442], [6.817, 9.825, 0.764], [4.76, 8.019, 2.623], [3.85, 0.502, 2.089], [5.544, 3.435, 7.631], [2.366, 2.728, 10.835], [0.383, 6.142, 10.339], [7.97, 4.964, 9.041], [2.302, 5.664, 2.56], [7.481, 6.56, 1.136], [9.8, 5.21, 3.033], [4.051, 5.947, 5.508]], "La": [[5.825, 3.964, 3.197], [2.959, 2.042, 5.527], [1.661, 9.176, 4.075]], "O": [[8.074, 9.606, 7.596], [10.097, 7.031, 8.89], [2.556, 9.382, 8.998], [4.704, 9.251, 0.891], [8.948, 6.928, 2.519], [9.212, 3.278, 9.413], [1.209, 3.153, 4.468], [0.698, 5.76, 3.908], [4.828, 5.384, 8.413], [3.903, 4.066, 6.578], [10.609, 0.485, 2.385], [9.557, 1.375, 4.834], [2.113, 0.58, 3.762], [6.511, 3.66, 9.586], [7.489, 6.728, 7.883], [1.035, 4.238, 9.569], [7.841, 8.271, 10.573], [10.34, 10.075, 9.983], [4.389, 9.804, 3.45], [9.863, 3.099, 2.734], [7.449, 4.197, 7.162], [1.793, 6.552, 8.851], [10.633, 9.243, 7.525], [3.949, 1.263, 0.07], [9.905, 3.468, 6.682], [5.429, 1.641, 8.514], [5.999, 5.672, 5.146], [5.06, 10.612, 6.249], [2.948, 7.413, 1.75], [10.419, 0.941, 7.526], [2.043, 5.835, 6.394], [5.887, 2.575, 5.806], [4.233, 7.073, 10.168], [6.616, 6.047, 10.184], [2.125, 10.147, 1.2], [7.644, 10.494, 3.987], [5.385, 3.437, 0.987], [9.201, 5.479, 10.638], [2.679, 2.269, 1.943], [0.945, 7.984, 0.129], [4.636, 1.626, 3.687], [8.153, 1.993, 0.949], [10.779, 8.597, 2.578], [1.369, 1.532, 9.391], [5.545, 6.082, 1.729], [3.692, 3.584, 9.478], [2.085, 8.537, 6.247], [10.068, 6.25, 6.304], [6.966, 0.124, 9.983], [5.234, 9.261, 8.586], [6.799, 8.275, 2.254], [7.34, 2.244, 3.83], [1.536, 3.402, 7.177], [4.527, 7.5, 6.864], [0.441, 2.583, 0.757], [3.575, 4.705, 3.797], [8.038, 4.681, 1.819], [5.96, 0.632, 1.583], [3.521, 7.256, 4.09], [2.937, 4.769, 0.81], [0.354, 5.3, 1.435], [7.924, 7.819, 4.942], [2.384, 0.226, 6.979], [8.652, 10.087, 1.663], [7.608, 0.949, 6.453], [10.157, 9.478, 4.842], [8.616, 4.667, 4.64]], "Sc": [[6.432, 10.819, 7.971], [0.498, 4.624, 5.716], [0.68, 7.349, 7.22]]}}, "structure_relaxed_by_dft": {"cubic_cell_side_angstrom": 10.81, "positions_angstrom": {"Hf": [[5.997, 0.585, 4.617], [7.896, 6.157, 5.914], [9.244, 10.547, 6.161], [4.755, 5.002, 10.654], [8.803, 8.71, 3.41], [0.073, 9.732, 1.064], [10.774, 2.698, 8.248], [2.631, 4.784, 8.122], [9.011, 8.576, 8.884], [9.465, 3.45, 0.652], [5.859, 1.887, 10.531], [5.593, 7.308, 8.689], [8.156, 2.75, 5.616], [2.93, 8.512, 0.045], [8.694, 1.115, 2.758], [3.597, 9.352, 7.185], [0.971, 2.01, 2.829], [0.928, 10.501, 8.41], [6.811, 9.851, 0.73], [4.854, 8.048, 2.672], [3.904, 0.565, 2.076], [5.544, 3.491, 7.584], [2.334, 2.645, 10.719], [0.403, 6.053, 10.271], [7.974, 4.971, 9.023], [2.158, 5.639, 2.424], [7.468, 6.536, 1.121], [9.673, 5.136, 3.076], [3.993, 6.074, 5.48]], "La": [[5.809, 3.978, 3.252], [3.041, 1.955, 5.601], [1.618, 9.157, 4.086]], "O": [[7.957, 9.543, 7.527], [10.058, 6.874, 8.799], [2.5, 9.325, 9.017], [4.674, 9.295, 0.973], [8.931, 6.87, 2.497], [9.226, 3.323, 9.382], [1.354, 3.101, 4.441], [0.655, 5.676, 3.863], [4.803, 5.391, 8.467], [3.902, 4.108, 6.545], [10.635, 0.408, 2.477], [9.513, 1.359, 4.845], [2.257, 0.553, 3.706], [6.532, 3.632, 9.527], [7.5, 6.785, 7.897], [1.036, 4.157, 9.509], [7.659, 8.251, 10.427], [10.259, 9.845, 9.921], [4.837, 9.992, 3.447], [9.863, 3.045, 2.779], [7.458, 4.24, 7.139], [1.802, 6.498, 8.798], [10.499, 9.119, 7.445], [3.938, 1.236, 0.038], [9.863, 3.412, 6.608], [5.364, 1.683, 8.418], [5.93, 5.681, 5.205], [4.928, 10.62, 6.212], [2.93, 7.45, 1.964], [10.253, 0.869, 7.532], [2.01, 5.781, 6.339], [5.907, 2.648, 5.764], [4.246, 7.103, 10.249], [6.581, 5.982, 10.165], [2.099, 10.125, 1.199], [7.704, 10.421, 3.953], [5.335, 3.461, 0.992], [9.133, 5.533, 10.634], [2.71, 2.321, 1.889], [0.975, 7.847, 0.195], [4.637, 1.756, 3.652], [8.226, 1.967, 0.933], [10.759, 8.504, 2.556], [1.311, 1.441, 9.34], [5.547, 6.136, 1.782], [3.696, 3.54, 9.436], [2.033, 8.442, 6.261], [9.983, 6.156, 6.185], [6.927, 0.191, 9.899], [5.174, 9.278, 8.6], [6.866, 8.293, 2.211], [7.297, 2.172, 3.781], [1.554, 3.322, 7.145], [4.459, 7.45, 7.001], [0.446, 2.479, 0.773], [3.535, 5.015, 3.709], [7.996, 4.627, 1.812], [5.994, 0.72, 1.529], [3.832, 7.695, 4.344], [2.824, 4.836, 0.687], [0.246, 5.139, 1.398], [7.861, 7.782, 4.902], [2.255, 0.153, 6.926], [8.686, 10.039, 1.585], [7.49, 0.886, 6.35], [10.132, 9.383, 4.822], [8.394, 4.608, 4.589]], "Sc": [[6.352, 10.809, 7.899], [0.547, 4.508, 5.657], [0.64, 7.239, 7.144]]}}, "run_times": ["melt and quench on the learned potential PET-MAD-S 1.6 (with VASP's single points, to correct its pressure), 6 runs (99 to 102 atoms): 5,131 to 14,437 s each on 4 vCPUs (AMD EPYC).", "r²SCAN+rVV10 relaxation in VASP, 6 runs (99 to 102 atoms): 563 to 7,114 s each on 16 vCPUs (AMD EPYC, Intel Xeon).", "r²SCAN response to a field in VASP, 4 runs (99 to 102 atoms): 2,661 to 2,906 s each on 16 vCPUs (AMD EPYC).", "r²SCAN+rVV10 force constants in VASP, 4 runs (99 to 102 atoms): 900 to 1,100 s each on 16 vCPUs (AMD EPYC).", "r²SCAN+rVV10 elastic constants in VASP, 6 runs (99 to 102 atoms): 1,417 to 2,718 s each on 16 vCPUs (AMD EPYC).", "HSE06 levels in VASP, 4 runs (99 to 102 atoms): 220 to 593 s each on 16 vCPUs (AMD EPYC, Intel Xeon).", "r²SCAN optical spectrum in VASP, 4 runs (99 to 102 atoms): 884 to 1,064 s each on 16 vCPUs (AMD EPYC, Intel Xeon)."]}